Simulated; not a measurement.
{"material": "amorphous SiO₂/largely crystalline HfO₂ with an oxide layer of 75% Tm and 25% In", "family": "dipole layers between amorphous silica and largely crystalline hafnia", "design": {"dopant": "Tm", "codopant": "In", "share": 25}, "added_cations_1e14_per_cm2": {"In": 1.81, "Tm": 5.44}, "method": "Learned potentials made this structure. NEP89 quenched the two films, and PET-MAD relaxed them, and then, with every mass set to 25 u, melted the middle of the stack at 5000 K, held it at 3200 K for 4.5 ps, cooled it to 1400 K in 9 ps and then to 100 K, and relaxed it. r²SCAN in our DFT code at 500 eV (PAW, Γ point, dipole correction) then relaxed it for up to 12 steps, towards 0.12 eV/Å. Atoms tagged 0 stayed where the potentials put them, and those tagged 2 moved as one body. The undoped stacks' and crystalline oxides' values were calculated beforehand in our DFT code, with the same PAW files. A threshold shift is the vacuum step of a blank, which is the same stack with a layer of HfO₂, less this stack's. The learned potential is poor for open 4f shells, so it melted Lu in place of Tm, and only the DFT relaxation tells the two apart. There Tm is trivalent, with its 4f electrons held in the core, so their levels are left out of the gap.", "check_against_measurements": "This method missed its check: for six elements, differences between mean shifts were 0.32 V off, where 0.25 was allowed and predicting no change gives 0.44. That supports a large change's direction, and not its size. The other quantities are unchecked. No measured shift was compared for In. No measured shift was compared for Tm.", "limits": "There is no silicon channel, gate metal or fixed charge, and the layer was put at the interface by hand. The potentials have no explicit long-range electrostatics. PET-MAD's energies favour large dipoles more than r²SCAN's do, so it probably exaggerates differences between layers. The slab's free faces can set its gap. The melt's height is fixed by an assumed volume for each oxide, which the added thickness mostly repeats.", "note": "This is one small glass. Its step scatters from glass to glass by 0.6 to 1.2 V, depending on the layer, so only the mean of many is a prediction. A state's shares are as our DFT code divides it among the atoms, and another division would give other shares.", "caution": "Some of these results are doubtful; see the notes after them.", "zero_of_the_shifts": "The blank only adds HfO₂ to HfO₂, which should shift nothing, yet its vacuum step lies 0.26 ± 0.05 V from that of the stack with no layer, for an unknown cause. So the zero of these shifts is unsure by about that much, and those from the blank were mostly more negative than the measured ones. This layer's mean shift is negative from the blank and positive from the stack with no layer, so the calculation doesn't show which way it moves a threshold.", "threshold_shift_of_all_cells_V": {"mean": -0.171, "standard_error": 0.075, "cells": 128, "mean_from_the_stack_with_no_layer": 0.094}, "r2SCAN": {"vacuum_step_hafnia_less_silica_eV": -0.874, "slab_gap_eV": 3.21, "highest_filled_state_shares": {"O": 0.95, "Si": 0.0, "Hf": 0.05, "In": 0.0, "Tm": 0.0}, "lowest_empty_state_shares": {"O": 0.54, "Si": 0.01, "Hf": 0.07, "In": 0.3, "Tm": 0.09}, "threshold_shift_V": -0.801, "largest_force_left_eV_per_angstrom": 0.416, "dopants": {"In": {"effective_coordination_number": 4.89, "oxygen_bond_angstrom": 2.14, "share_of_its_oxygens_on_Si": 0.3, "share_of_its_oxygens_on_Hf": 0.6}, "Tm": {"effective_coordination_number": 5.27, "oxygen_bond_angstrom": 2.237, "share_of_its_oxygens_on_Si": 0.33, "share_of_its_oxygens_on_Hf": 0.67}}, "Si_O_Si_bridges": 41, "oxygens_on_one_Si": 14, "O_O_bonds": 0}, "structure_from_the_learned_potentials": {"cell_angstrom": [10.5, 10.5, 29.0], "elements": "O O O Si O O O Si Si Si O O O O Si O O O O O O O O O O Si Si O O O Si Si O Si O O Si O O O Si Si Si O Si O O Si O O O O O O O O Si O Si O O Si Si O Si O Si Si O Si O O O Hf O O Hf O O Hf O O O Hf O O Hf Hf Hf O O Hf Hf O O O Hf Hf O O O O O O O Hf O Hf Hf Hf O O O O O O O Hf O O Hf O O Hf O Hf O O O Hf Hf O Hf O O O O O O O O Hf Hf O O In Tm Tm O Tm In Tm O O Tm O O O O O O O O Tm", "tags": "10011101101011011000001010011010111000100000101001110010001011000011011122122111111212222111221121222212211112121222111122112111111121211222212111111111111111111111", "positions_angstrom": [[1.894, 3.413, 12.782], [8.244, 7.063, 5.105], [1.873, 1.411, 6.924], [1.876, 10.146, 13.498], [9.841, 7.196, 13.751], [2.776, 6.294, 9.963], [1.326, 9.439, 7.193], [6.949, 5.772, 11.037], [9.737, 2.61, 9.562], [7.905, 9.722, 8.4], [8.969, 10.166, 16.245], [9.821, 8.393, 6.383], [7.782, 6.83, 12.0], [2.51, 0.002, 12.038], [4.308, 3.884, 6.313], [2.805, 0.167, 14.715], [5.027, 3.472, 10.456], [9.495, 9.501, 8.73], [7.973, 9.884, 5.19], [5.726, 4.216, 5.59], [7.394, 2.097, 5.457], [3.8, 10.243, 7.418], [6.442, 1.555, 11.592], [7.485, 3.846, 7.506], [7.474, 5.788, 9.484], [7.238, 3.66, 5.894], [0.405, 1.994, 6.673], [0.323, 2.635, 10.816], [6.987, 4.292, 11.754], [1.698, 5.361, 7.66], [3.878, 6.751, 11.088], [2.68, 9.256, 8.041], [2.534, 3.758, 10.053], [2.477, 9.252, 11.002], [8.542, 1.706, 10.108], [7.784, 0.582, 7.519], [1.443, 4.853, 6.129], [3.001, 4.612, 5.619], [4.977, 3.062, 13.191], [8.394, 4.509, 5.115], [8.338, 4.94, 8.364], [3.43, 1.327, 7.314], [1.965, 6.646, 8.599], [0.536, 7.417, 8.656], [8.113, 7.088, 13.59], [4.382, 4.26, 7.917], [9.354, 4.158, 9.348], [0.031, 8.687, 7.786], [7.431, 8.528, 7.362], [2.38, 9.823, 9.519], [0.409, 0.308, 13.61], [7.589, 5.867, 14.43], [0.649, 3.451, 6.037], [0.347, 5.81, 5.326], [7.099, 10.038, 9.766], [4.195, 2.248, 6.226], [9.213, 5.822, 5.641], [9.158, 5.789, 7.268], [5.865, 3.074, 11.796], [9.852, 1.128, 5.793], [3.849, 8.372, 11.156], [1.442, 3.779, 11.247], [8.248, 0.815, 5.966], [3.086, 7.684, 7.98], [8.273, 8.459, 5.946], [10.147, 2.132, 8.069], [0.23, 6.85, 15.209], [3.936, 3.414, 9.288], [3.798, 1.894, 8.786], [7.624, 0.625, 10.908], [5.391, 6.266, 10.954], [9.826, 6.065, 16.281], [9.132, 1.02, 21.619], [5.209, 9.857, 22.32], [6.444, 9.348, 20.507], [3.935, 2.714, 23.518], [5.408, 6.178, 22.007], [3.231, 2.805, 18.618], [9.49, 7.871, 21.238], [2.23, 4.242, 19.793], [8.58, 1.883, 14.178], [7.118, 6.831, 20.973], [0.659, 5.206, 11.416], [2.828, 7.74, 23.264], [7.972, 1.805, 18.651], [1.04, 4.39, 21.825], [5.302, 2.644, 21.977], [7.762, 0.978, 23.156], [0.371, 6.387, 21.807], [8.414, 10.268, 11.978], [2.384, 9.548, 20.117], [6.442, 0.635, 19.419], [2.588, 4.393, 23.127], [3.389, 9.695, 23.713], [8.817, 3.608, 21.309], [4.994, 7.478, 19.164], [10.47, 2.588, 22.084], [2.651, 0.885, 19.463], [6.008, 8.126, 22.809], [6.857, 5.965, 23.505], [3.794, 4.298, 21.482], [6.323, 4.363, 21.6], [3.318, 8.096, 17.452], [8.722, 9.499, 23.118], [1.134, 8.335, 22.355], [10.436, 6.191, 18.293], [3.808, 6.626, 15.365], [3.11, 8.516, 15.522], [8.006, 3.844, 19.378], [7.983, 7.599, 22.679], [8.94, 7.768, 18.192], [9.131, 2.647, 23.637], [7.695, 8.545, 14.294], [1.457, 2.723, 23.69], [1.559, 6.149, 23.568], [1.112, 0.732, 22.149], [3.309, 2.92, 15.516], [6.976, 7.832, 19.2], [5.949, 2.724, 19.821], [1.13, 4.496, 18.086], [10.22, 9.828, 21.556], [3.862, 7.768, 21.606], [3.681, 5.361, 18.643], [10.298, 9.363, 17.835], [6.146, 0.034, 23.895], [4.68, 6.492, 17.269], [4.549, 0.556, 18.892], [1.402, 2.427, 20.288], [6.478, 0.978, 15.843], [2.943, 7.821, 19.517], [6.79, 9.437, 16.131], [1.322, 5.883, 14.452], [7.894, 4.291, 23.003], [2.033, 8.517, 13.678], [6.425, 0.916, 21.591], [1.756, 6.261, 20.252], [1.017, 7.873, 18.516], [6.656, 2.73, 23.486], [9.287, 6.024, 23.015], [3.812, 0.918, 21.642], [4.013, 6.006, 23.526], [1.17, 6.75, 12.512], [2.688, 1.114, 23.288], [6.944, 9.67, 18.08], [5.446, 4.691, 16.445], [8.857, 10.325, 13.94], [8.529, 1.929, 16.432], [3.448, 4.614, 14.176], [3.18, 6.13, 12.444], [4.641, 1.397, 14.776], [5.06, 3.746, 18.28], [0.034, 2.427, 13.723], [1.205, 8.284, 11.274], [6.737, 5.295, 18.694], [7.566, 5.511, 16.485], [1.47, 0.613, 17.814], [9.494, 5.374, 19.748], [0.07, 2.56, 15.743], [4.911, 9.412, 15.4], [8.565, 3.897, 17.404], [10.003, 10.053, 19.584], [6.474, 7.418, 16.914], [0.844, 8.176, 15.913], [1.727, 2.648, 16.955]]}, "structure_after_r2SCAN": {"cell_angstrom": [10.5, 10.5, 29.0], "elements": "O O O Si O O O Si Si Si O O O O Si O O O O O O O O O O Si Si O O O Si Si O Si O O Si O O O Si Si Si O Si O O Si O O O O O O O O Si O Si O O Si Si O Si O Si Si O Si O O O Hf O O Hf O O Hf O O O Hf O O Hf Hf Hf O O Hf Hf O O O Hf Hf O O O O O O O Hf O Hf Hf Hf O O O O O O O Hf O O Hf O O Hf O Hf O O O Hf Hf O Hf O O O O O O O O Hf Hf O O In Tm Tm O Tm In Tm O O Tm O O O O O O O O Tm", "tags": "10011101101011011000001010011010111000100000101001110010001011000011011122122111111212222111221121222212211112121222111122112111111121211222212111111111111111111111", "positions_angstrom": [[1.884, 3.302, 12.757], [8.244, 7.063, 5.105], [1.873, 1.411, 6.924], [1.79, 10.157, 13.464], [9.78, 7.123, 13.53], [2.743, 6.294, 9.976], [1.326, 9.439, 7.193], [6.933, 5.749, 10.927], [9.72, 2.589, 9.558], [7.905, 9.722, 8.4], [8.791, 9.993, 16.004], [9.821, 8.393, 6.383], [7.777, 6.846, 11.793], [2.629, -0.001, 12.091], [4.308, 3.884, 6.313], [2.484, 0.265, 14.81], [5.057, 3.475, 10.393], [9.495, 9.501, 8.73], [7.973, 9.884, 5.19], [5.726, 4.216, 5.59], [7.394, 2.097, 5.457], [3.8, 10.243, 7.418], [6.416, 1.524, 11.54], [7.485, 3.846, 7.506], [7.433, 5.811, 9.383], [7.238, 3.66, 5.894], [0.405, 1.994, 6.673], [0.308, 2.591, 10.808], [7.031, 4.267, 11.64], [1.698, 5.361, 7.66], [3.894, 6.733, 11.067], [2.68, 9.256, 8.041], [2.539, 3.74, 10.04], [2.545, 9.271, 11.005], [8.538, 1.67, 10.11], [7.784, 0.582, 7.519], [1.443, 4.853, 6.129], [3.001, 4.612, 5.619], [5.006, 3.058, 13.085], [8.394, 4.509, 5.115], [8.338, 4.94, 8.364], [3.43, 1.327, 7.314], [1.965, 6.646, 8.599], [0.536, 7.417, 8.656], [8.068, 7.02, 13.387], [4.382, 4.26, 7.917], [9.316, 4.137, 9.367], [0.031, 8.687, 7.786], [7.431, 8.528, 7.362], [2.438, 9.85, 9.522], [0.301, 0.261, 13.338], [7.463, 5.802, 14.169], [0.649, 3.451, 6.037], [0.347, 5.81, 5.326], [7.032, 10.037, 9.713], [4.195, 2.248, 6.226], [9.213, 5.822, 5.641], [9.158, 5.789, 7.268], [5.896, 3.065, 11.714], [9.852, 1.128, 5.793], [3.897, 8.355, 11.143], [1.461, 3.718, 11.243], [8.248, 0.815, 5.966], [3.086, 7.684, 7.98], [8.273, 8.459, 5.946], [10.147, 2.132, 8.069], [0.135, 6.726, 14.982], [3.934, 3.41, 9.272], [3.798, 1.894, 8.786], [7.586, 0.581, 10.868], [5.377, 6.209, 10.865], [9.725, 5.79, 15.878], [8.717, 0.613, 21.226], [4.793, 9.45, 21.927], [6.158, 8.973, 20.178], [3.519, 2.307, 23.124], [4.992, 5.77, 21.614], [2.875, 2.251, 18.234], [9.053, 7.494, 20.84], [1.916, 3.771, 19.38], [8.388, 1.764, 13.971], [6.756, 6.356, 20.609], [0.654, 5.13, 11.364], [2.413, 7.333, 22.871], [7.67, 1.694, 18.321], [0.625, 3.983, 21.431], [4.886, 2.237, 21.584], [7.347, 0.57, 22.762], [-0.045, 5.979, 21.414], [8.343, 10.143, 11.883], [1.9, 9.109, 19.772], [6.185, 0.327, 19.089], [2.173, 3.986, 22.734], [2.974, 9.288, 23.319], [8.363, 3.182, 20.925], [4.662, 7.023, 18.996], [10.054, 2.181, 21.691], [2.387, 0.441, 19.252], [5.592, 7.718, 22.416], [6.441, 5.558, 23.112], [3.379, 3.89, 21.089], [5.907, 3.956, 21.207], [3.088, 7.759, 17.26], [8.307, 9.091, 22.725], [0.718, 7.928, 21.961], [10.109, 5.589, 17.975], [3.767, 6.511, 15.142], [3.019, 8.31, 15.389], [7.545, 3.659, 19.08], [7.568, 7.192, 22.286], [8.465, 7.089, 17.728], [8.715, 2.24, 23.244], [7.583, 8.432, 14.11], [1.042, 2.316, 23.296], [1.143, 5.742, 23.175], [0.697, 0.324, 21.756], [3.5, 2.655, 15.502], [6.698, 7.469, 18.908], [5.514, 2.418, 19.297], [0.803, 3.949, 17.742], [9.804, 9.42, 21.163], [3.446, 7.36, 21.213], [3.375, 4.808, 18.152], [10.187, 9.029, 17.48], [5.73, -0.373, 23.502], [4.502, 6.123, 17.114], [4.277, 0.064, 18.65], [1.111, 1.97, 19.965], [6.317, 0.83, 15.696], [2.558, 7.389, 19.223], [6.611, 9.242, 15.897], [1.327, 5.884, 14.268], [7.479, 3.884, 22.61], [1.986, 8.532, 13.592], [6.01, 0.509, 21.198], [1.462, 5.782, 19.904], [0.63, 7.347, 18.163], [6.24, 2.323, 23.092], [8.871, 5.616, 22.622], [3.396, 0.511, 21.248], [3.598, 5.598, 23.133], [1.214, 6.708, 12.375], [2.272, 0.706, 22.895], [6.847, 9.408, 17.828], [5.248, 4.515, 15.932], [8.805, 10.204, 13.832], [8.374, 1.833, 16.229], [3.654, 4.521, 14.176], [3.219, 6.084, 12.406], [4.608, 1.143, 14.472], [4.632, 3.157, 17.502], [-0.195, 2.392, 13.423], [1.255, 8.32, 11.22], [6.326, 5.14, 18.217], [7.463, 5.581, 16.266], [1.183, 0.042, 17.501], [9.229, 5.043, 19.605], [-0.084, 2.368, 15.458], [4.72, 9.366, 15.068], [8.438, 3.911, 17.241], [9.576, 9.601, 19.196], [6.094, 7.328, 16.605], [0.637, 8.097, 15.682], [1.656, 1.922, 16.455]]}, "notes_on_the_results": {"known_limit": "Where our DFT code holds a lanthanide's 4f shell in the core, it uses pslibrary's PAW files with an added f projector. That projector was set by agreement with VASP, so a repeat in VASP isn't wholly independent. "}, "run_times": ["melt and quench of 2 cells with the learned potential PET-MAD, 64 runs (164 atoms): 2,062 to 6,628 s each on 4 vCPUs (AMD EPYC, Intel Xeon).", "r²SCAN relaxation in our DFT code, 128 runs (164 atoms): 166 to 1,168 s each on 16 vCPUs (AMD EPYC, Intel Xeon).", "HSE06 single point in our DFT code, 4 runs (164 atoms): 522 to 1,091 s each on 16 vCPUs (AMD EPYC, Intel Xeon)."]}